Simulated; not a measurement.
{"formula": "Mg2AuAl3", "space_group": "P6_3/mmc", "property": "plasma frequency and Fermi velocity", "method": {"name": "r²SCAN", "program": "The DFT code and BoltzTraP2 26.3.1", "known_error": "In our tests on 28 metals, its plasma frequencies missed the measured ones by 13% in the median and were mostly too high, most of all in the magnets Fe and FeSn, at 1.7 and 2.6 times the measured."}, "notes": ["BoltzTraP2 interpolated the bands from 1368 irreducible k-points. The sums over the Fermi surface are at 300 K, without spin–orbit coupling. The plasma frequency is Drude's, unscreened. All electrons are taken to have one mean free path λ, which isn't calculated. Correlations that make electrons heavier are left out."], "structure": {"cell": {"a": 5.382, "c": 8.464}, "sites": [["Mg", "4f", "1/3", "2/3", 0.0677], ["Au", "2a", 0, 0, 0], ["Al", "6h", 0.8284, 0.6568, 0.25]], "relaxed_in": "r²SCAN", "starting_structure": "a calculated one from the Alexandria database"}, "values": {"plasma_frequency_eV": 5.1, "rms_fermi_velocity_1e5_m_per_s": 8.66, "resistivity_times_mean_free_path_1e-16_ohm_m2": 17.5, "lowest_plasma_frequency_eV": 3.87, "highest_plasma_frequency_eV": 5.61, "resistivity_times_mean_free_path_along_best_axis_1e-16_ohm_m2": 14.7, "resistivity_times_mean_free_path_along_worst_axis_1e-16_ohm_m2": 28.0}, "ground_state": {"method": "r²SCAN", "program": "dft", "energy_above_hull_meV_per_atom": 10, "magnetic_order": "none"}, "notes_on_the_results": {"notes": ["The plasma frequency is 5.61 eV in the ab plane and 3.87 along c, with a root mean square of 5.10. On their own k-mesh, these sums have 0.23 states per eV and atom at the Fermi level.", "The resistivity times λ is 14.7 × 10⁻¹⁶ Ω m² in the ab plane and 28.0 along c, with a harmonic mean of 17.5."]}, "run_times": {"this_property": ["r²SCAN single point with band energies (12 atoms, 320 k-points, bands at 48 k-points): 16 s on 4 vCPUs (AMD EPYC).", "r²SCAN single point with band energies, 8 runs (12 atoms, 320 k-points): from 5 s (bands at 95 k-points) to 22 s (bands at 1,368 k-points) on 16 vCPUs (AMD EPYC), summing to 95 s.", "BoltzTraP2, band interpolation and Boltzmann transport, 5 runs (12 atoms, 7 bands): from 13 s (198 irreducible k-points) to 31 s (1,368 irreducible k-points) on 4 vCPUs (AMD EPYC), summing to 92 s.", "Together these used 33 vCPU-minutes."]}}